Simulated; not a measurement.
{"formula": "Ca2PbCuF8", "space_group": "P-1", "property": "relaxed structure and formation energy", "method": {"name": "r²SCAN+U (U = 3 eV on Cu)", "program": "dft", "known_error": "On oxides, oxysalts and halides of mono- and divalent Cu in our tests, each left out of the fit of its elements' energies, it missed measured formation enthalpies by 0.02 eV per atom on average. Its competing phases and elements may have used any of our builds. Put on one zero, their energies agreed within 0.13 meV per atom in nine of ten, but about one magnetic run in fifty ended in another state."}, "notes": ["The values with spin–orbit coupling rest on a further run, with no atom moved and the spins started along c. All the others leave it out. In our tests on four compounds of Pb, formation energies lay 0.12 eV per atom below measured enthalpies on average without the coupling, and 0.03 below with it.", "The hull is built from a list of measured and predicted phases of these elements, in the same method. Most of those were relaxed by a learned potential and then loosely by DFT, which in a few left the potential's cell as it was.", "The energies of the metals with a U, and of O₂, F₂ and Cl₂, each have a shift that is fitted to measured formation enthalpies.", "A label such as F1 counts that element's sites, in the structure's order.", "The formation energy is relative to fcc Ca, fcc Pb, Cu's fitted energy and F₂'s fitted energy.", "Our list of phases has no other structure of this formula, so none was compared.", "In our tests on five chlorides and bromides, the gap in r²SCAN with a U was up to 1.5 eV too narrow. We have tested no fluoride, whose gap may be several eV too narrow.", "r²SCAN+U can choose the wrong magnetic order, or give one to a crystal that really has none.", "Where Cu is beyond divalent, the gap and the moments can be false: r²SCAN with a U gave both to LaCuO₃, whose films are paramagnetic metals (Wang et al., arXiv:2504.07369, 2025)."], "caution": "Some of these results are doubtful; see the notes after them.", "values": {"formation_energy_eV_per_atom": -3.189, "energy_above_hull_meV_per_atom": 64, "band_gap_eV": 2.34, "gap_is_direct": false, "least_direct_gap_eV": 2.42, "density_g_per_cm3": 4.93, "volume_Å3_per_atom": 14.12, "magnetic_order": "ferromagnetic", "kind_of_order_is_decided_in_this_method": false, "net_moment_μB_per_formula_unit": 1.0, "formation_energy_with_spin_orbit_eV_per_atom": -3.157, "band_gap_with_spin_orbit_eV": 2.32, "dimensions_of_bonding": 3, "is_polar": false, "nearest_neighbours_Å": {"Cu–F": 1.89, "Ca–F": 2.26, "Pb–F": 2.41}, "neighbours": {"Ca": "8 F at 2.26 to 2.66 Å [distorted CaF₈ cube]", "Pb": "8 F at 2.41 to 2.58 Å [PbF₈ cube]", "Cu": "4 F (2 at 1.89 and 2 at 1.96 Å) [CuF₄ square, angles 83 to 97°]", "F1": "2 Ca at 2.26 Å (123° apart) and 1 Pb at 2.50 Å", "F2": "1 Cu at 1.89 Å, 2 Ca at 2.46 and 2.66 Å and 1 Pb at 2.58 Å", "F3": "1 Cu at 1.96 Å and 2 Ca at 2.35 and 2.42 Å", "F4": "2 Ca at 2.32 and 2.46 Å and 2 Pb at 2.41 and 2.57 Å"}, "shortest_distances_of_other_pairs_Å": {"Ca–Cu": 3.58, "Ca–Ca": 3.74, "Ca–Pb": 3.77, "Pb–Cu": 3.89, "Pb–Pb": 3.97, "Cu–Cu": 3.97}, "lowest_mixture_of_other_formulas": [{"formula": "CaF2", "space_group": "Fm-3m", "share_of_atoms": 0.375, "formation_energy_eV_per_atom": -4.259, "structure_is_from": "the Materials Project"}, {"formula": "Pb2CuF6", "space_group": "P2_1/c", "share_of_atoms": 0.375, "formation_energy_eV_per_atom": -2.358, "structure_is_from": "our own calculations"}, {"formula": "CaCuF4", "space_group": "I4/mcm", "share_of_atoms": 0.25, "formation_energy_eV_per_atom": -3.088, "structure_is_from": "the Materials Project"}], "energy_above_that_mixture_meV_per_atom": 64}, "structure": {"cell": {"a": 3.975, "b": 5.529, "c": 7.777, "alpha": 84.73, "beta": 88.83, "gamma": 84.53}, "sites": [["Ca", "2i", 0.4904, 0.4807, 0.2613], ["Pb", "1a", 0, 0, 0], ["Cu", "1b", 0, 0, 0.5], ["F", "2i", 0.0356, 0.3233, 0.7557], ["F", "2i", 0.0609, 0.1867, 0.288], ["F", "2i", 0.3987, 0.7653, 0.4799], ["F", "2i", 0.5113, 0.7299, 0.9834]], "relaxed_in": "r²SCAN+U (U = 3 eV on Cu)", "before_relaxation": {"source": "a calculated one from the Alexandria database", "space_group": "P-1", "cell": {"a": 4.175, "b": 5.576, "c": 7.805, "alpha": 85.99, "beta": 87.85, "gamma": 86.55}, "sites": [["Ca", "2i", 0.4548, 0.493, 0.2573], ["Pb", "1a", 0, 0, 0], ["Cu", "1b", 0, 0, 0.5], ["F", "2i", 0.0578, 0.3429, 0.7672], ["F", "2i", 0.1271, 0.1558, 0.2884], ["F", "2i", 0.3527, 0.747, 0.4935], ["F", "2i", 0.4824, 0.7348, 0.9851]]}}, "notes_on_the_results": {"notes": ["DFT reaches this structure both by itself and after a learned potential has taken the relaxation's first steps. No distortion of lower symmetry was looked for, except any that an order of spins or orbitals brings, so the crystal may be unstable against one.", "Another state ties with parallel spins, which are shown by convention.", "The lowest orders that were compared lie within 1 meV per magnetic atom of each other, so in this method the crystal would order only below about 10 K, if at all, unless other pairs of spins couple more strongly.", "Through its 8 F, Ca shares edges with 4 Ca, 4 Pb and 1 Cu, and corners with 2 Cu. Through its 8 F, Pb shares edges with 8 Ca and 2 Pb, and corners with 2 Cu. Through its 4 F, Cu shares edges with 2 Ca, and corners with 4 Ca and 2 Pb.", "The magnetic order is undecided, since the lowest states are too close to rank with confidence.", "Occupations of the d shells' natural orbitals, out of 1 for each spin, with U = 3 eV on Cu: Cu, majority 1.00 × 2, 0.99 × 3 and minority 1.00 × 2, 0.99, 0.98, 0.23.", "The electrons with a U may settle in several states, and this is the lowest that a search found in this cell.", "The band gap runs from the top of the valence bands at the zone-boundary point k = (0.5, 0.5, 0) in the majority spin to the bottom of the conduction bands at the zone-boundary point k = (0, 0, 0.5) in the other. The least direct gap within one spin lies at the zone-boundary point k = (0.5, 0.5, 0). Here k is in the reciprocal axes of the conventional cell."]}, "run_times": {"relaxation_and_ground_state": ["The learned potential PET-MAD, first guess at the structure, which DFT may not use (12 atoms): 13 s on 4 vCPUs (AMD EPYC).", "r²SCAN+U single point, 13 runs (12 atoms): from 8 s (36 k-points, light settings) to 26 s (48 k-points, spin-polarised) on 4 vCPUs (Intel Xeon), summing to 3.6 min.", "r²SCAN+U single point, 10 runs (spin-polarised): from 6 s (24 atoms, 18 k-points, light settings) to 66 s (12 atoms, 240 k-points) on 16 vCPUs (Intel Xeon), summing to 3.3 min.", "r²SCAN+U search for the lowest filling of the orbitals, 3 runs (12 atoms, 18 k-points, spin-polarised, light settings): 15 to 30 s each on 4 vCPUs (Intel Xeon), summing to 61 s.", "r²SCAN+U relaxation, 3 runs (12 atoms, spin-polarised): from 13 s (60 k-points, 6 steps) to 14 s (60 k-points, 7 steps) on 16 vCPUs (Intel Xeon), summing to 40 s.", "r²SCAN+U single point with band energies, 3 runs (12 atoms, 240 k-points, spin-polarised): from 27 s (bands at 68 k-points) to 67 s (bands at 215 k-points) on 16 vCPUs (Intel Xeon), summing to 2.2 min.", "r²SCAN+U single point with band energies (12 atoms, 36 k-points, bands at 13 k-points, spin-polarised): 21 s on 4 vCPUs (Intel Xeon).", "r²SCAN+U+SOC single point with band energies (12 atoms, 36 k-points, bands at 13 k-points): 26 s on 16 vCPUs (Intel Xeon).", "Together these used 2.1 vCPU-hours."]}}